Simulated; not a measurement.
{"formula": "K6InTe4Cl", "space_group": "P6_3mc", "property": "large polarons", "method": {"name": "r²SCAN+rVV10, by Fröhlich's model and Feynman's solution of it, from the band masses, the Born charges and the vibrations at Γ, with the response to a field in r²SCAN", "program": "dft", "known_error": "In our tests on six simple semiconductors and halides, the electrons' coupling lay within 20% of the value that follows from measurements in five (listed by Devreese, arXiv:cond-mat/0004497) and was half of it in CuCl (whose measured phonon we took from memory), and holes, edges of d or f bands and compounds of Pb, Bi or Po weren't tested."}, "notes": ["Spin–orbit coupling is left out. Where an edge is made of the levels of In or Te, other than s levels, it can change that carrier's mass severalfold, and the other values change with the mass.", "Masses are in electron masses, at the polar phonons' energy from each band edge, and α is the Fröhlich coupling. The model leaves out short-range forces, which can trap a carrier whatever its α.", "The remaining notes are on the crystal's structure and ground state.", "The gap in r²SCAN+rVV10 is typically 20 to 30% too narrow, by our tests.", "With spin–orbit coupling a gap in r²SCAN+rVV10 is usually too narrow, so it needn't be nearer the real one than the gap without."], "caution": "Some of these results are doubtful; see the notes after them.", "structure": {"cell": {"a": 11.31, "c": 7.908}, "sites": [["K", "6c", 0.1244, 0.8756, 0], ["K", "6c", 0.4805, 0.5195, 0.2989], ["In", "2b", "1/3", "2/3", 0.6824], ["Te", "2b", "1/3", "2/3", 0.0361], ["Te", "6c", 0.1979, 0.8021, 0.5752], ["Cl", "2a", 0, 0, 0.2571]], "relaxed_in": "r²SCAN+rVV10", "starting_structure": "a measured one from the Crystallography Open Database"}, "values": {"electron_frohlich_coupling": 2.13, "electron_polaron_binding_meV": 38, "electron_polaron_mass_m_e": 0.52, "hole_frohlich_coupling": 3.9, "hole_polaron_binding_meV": 72, "hole_polaron_mass_m_e": null, "mean_longitudinal_polar_phonon_meV": 17}, "ground_state": {"method": "r²SCAN+rVV10", "program": "dft", "energy_above_hull_meV_per_atom": 0, "magnetic_order": "none"}, "notes_on_the_results": {"notes": ["ε∞ is 3.94 and ε₀ is 7.83, and 1/ε∞ − 1/ε₀, as a mean over directions, is 0.126. The longitudinal polar modes that screen most lie between 9 and 23 meV.", "Electrons, at Γ: the conductivity mass is 0.35, and α uses ⟨√m⟩² = 0.35. Summed over the polar modes, α is 2.13, and with a mean phonon of 17 meV the length √(ħ/2mω) is 25.3 Å. The polaron is bound by 37.8 meV, and its mass is 0.52.", "Holes, at Γ: the conductivity mass is 0.89, and α uses ⟨√m⟩² = 1.2. Summed over the polar modes, α is 3.90, and with a mean phonon of 17 meV the length √(ħ/2mω) is 13.7 Å. The polaron is bound by 71.8 meV, and its mass is 4.5. With the band's anisotropy, the coupling is taken to add to the polaron's mass as α = 5.51 would in a round band. By direction and band, the masses run from about 0.35 to 2.6 or more, so one mass stands for them only roughly. The polaron's mass counts as no value, since at so strong a coupling it rises steeply with any error in α, and the carrier may trap itself.", "The remaining notes are on the crystal's structure and ground state.", "The ground state's band edges weren't searched for again with spin–orbit coupling, so its gap with that may be too wide."]}, "run_times": {"this_property": ["r²SCAN+rVV10 finite-difference Γ-point phonons with their ground state (24 atoms, 36 k-points): 4.9 min on 16 vCPUs (AMD EPYC).", "r²SCAN DFPT permittivity and Born charges with their ground state (24 atoms, 36 k-points, further k-points of its own for the field's response): 41 s on 16 vCPUs (AMD EPYC).", "r²SCAN+rVV10 single point with band energies (24 atoms, 12 k-points, bands at 42 k-points): 38 s on 16 vCPUs (AMD EPYC).", "Together these used 1.7 vCPU-hours."]}}